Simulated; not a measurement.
{"formula": "RbBiCr4O14", "space_group": "P2_1/c", "property": "point defect", "of": {"defect": "N on O's site", "site": ["O", "4e", 0.3096, 0.1007, 0.7994]}, "method": {"name": "HSE06 supercell at one k-point, with the atoms held where r²SCAN left them after a search in PBEsol, and corrected for its size", "program": "VASP 6.6.1, with our DFT code for the band gap and the permittivities, and pydefect 0.10.1 for the correction"}, "notes": ["Charges from +3 to −1 were calculated, in a supercell of 160 atoms whose images lie 12.0 Å apart. There, at one mean-value k-point, away from Γ, VASP relaxed 17 defect structures with PBEsol, and then, with r²SCAN, the best at each charge that the defect held. A relaxation stops, often at its first step in the second functional, once it is predicted to gain under 4 meV more in the first or 8 meV in the second, and that gain is counted. One that runs out of steps may have up to 50 meV left. The size correction (after Kumagai and Oba) uses a static permittivity of 8 to 22 by axis. Of three sites it is on the one that is lowest at a charge of −1, by 0.35 and 0.48 eV in PBEsol. Its other charges were started only there, and on another site its levels may differ. Of the 14 sites that O has, only three were calculated."], "caution": "Some of these results are doubtful; see the notes after them.", "values": {"host_band_gap_eV": 3.42, "stable_charges": [3, 2, 1, 0, -1], "further_charges_may_be_stable": true, "transition_levels": [{"charges": "+3/+2", "above_valence_band_eV": 1.52, "below_conduction_band_eV": 1.91}, {"charges": "+2/+1", "above_valence_band_eV": 1.63, "below_conduction_band_eV": 1.79}, {"charges": "+1/0", "above_valence_band_eV": 1.8, "below_conduction_band_eV": 1.63}, {"charges": "0/-1", "above_valence_band_eV": 2.16, "below_conduction_band_eV": 1.27}]}, "structure": {"cell": {"a": 8.88, "b": 17.04, "c": 8.3, "beta": 91.71}, "sites": [["Rb", "4e", -0.0029, 0.1234, 0.2639], ["Bi", "4e", 0.4913, 0.1245, 0.2911], ["Cr", "4e", 0.2341, 0.0518, 0.6315], ["Cr", "4e", 0.2695, 0.7033, 0.8377], ["Cr", "4e", 0.2846, 0.1845, 0.9159], ["Cr", "4e", 0.2984, 0.5589, 0.5871], ["O", "4e", 0.0566, 0.0476, 0.6387], ["O", "4e", 0.1267, 0.7066, 0.9466], ["O", "4e", 0.126, 0.2217, 0.8736], ["O", "4e", 0.1637, 0.5176, 0.4907], ["O", "4e", 0.2243, 0.6444, 0.6706], ["O", "4e", 0.2794, 0.1, 0.4705], ["O", "4e", 0.3035, 0.5369, 0.1335], ["O", "4e", 0.2933, 0.1607, 0.1086], ["O", "4e", 0.308, 0.7071, 0.2755], ["O", "4e", 0.3096, 0.1007, 0.7994], ["O", "4e", 0.3663, 0.5016, 0.7269], ["O", "4e", 0.4099, 0.6643, 0.9348], ["O", "4e", 0.4172, 0.2449, 0.8711], ["O", "4e", 0.4299, 0.5839, 0.4642]], "relaxed_in": "r²SCAN", "starting_structure": "a measured one from the Crystallography Open Database"}, "ground_state": {"method": "r²SCAN", "program": "our DFT code", "energy_above_hull_meV_per_atom": 1, "magnetic_order": "none"}, "notes_on_the_results": {"notes": ["VASP then ran HSE06 on five of the defect's structures and on the perfect cell, with the atoms held. Those are the states that were stable in r²SCAN or might become so, and the hybrid hasn't tested any other charge. The valence-band top is the perfect cell's highest level, moved by r²SCAN's step from its k-point to the true top, and the gap of 3.4 eV is HSE06's by our DFT code. These values leave out spin–orbit coupling, which narrows the ground state's gap by 0.06 eV.", "As the Fermi level rises through the gap, the defect's charge goes from +3 to +2, then +1, then 0, then −1. (+3/+2) lies 1.52 eV above the valence-band top and 1.91 eV below the conduction-band bottom. (+2/+1) lies 1.63 eV above the valence-band top and 1.79 eV below the conduction-band bottom. (+1/0) lies 1.80 eV above the valence-band top and 1.63 eV below the conduction-band bottom. (0/−1) lies 2.16 eV above the valence-band top and 1.27 eV below the conduction-band bottom.", "Counting from the valence-band top, the study from r²SCAN's energies, in the same gap, has (+3/+1) at 1.35 eV; (+1/−1) at 1.89 eV.", "At a charge of −1, it has 2 Cr at 1.71 Å, where O had 2 Cr at 1.74 Å. At a charge of 0, with one unpaired electron and 83% of the atoms' spin on one Cr, it has 1 O at 1.39 Å and 2 Cr at 1.87 Å, where O had 2 Cr at 1.74 Å, and lies 0.8 Å off the site, and one O atom has moved 0.7 Å towards the defect's site. At a charge of +1, it has 1 O at 1.37 Å and 2 Cr at 1.88 Å, where O had 2 Cr at 1.74 Å, and lies 0.8 Å off the site, and one O atom has moved 0.8 Å towards the defect's site. At a charge of +2, with one unpaired electron and 75% of the atoms' spin on one Cr, it has 2 O at 1.37 to 1.40 Å, where O had 2 Cr at 1.74 Å (of which 2 Cr are now 2.01 to 2.06 Å away), and lies 0.7 Å off the site, and 2 O atoms have moved 1.3 to 1.6 Å towards the defect's site. At a charge of +3, it has 2 O at 1.36 to 1.40 Å, where O had 2 Cr at 1.74 Å (of which 2 Cr are now 1.99 to 2.05 Å away), and lies 0.8 Å off the site, and 2 O atoms have moved 1.4 to 1.6 Å towards the defect's site.", "At a charge of +3, HSE06 leaves a force of 1.4 eV/Å, net of any in the perfect cell, on an atom, so that state might gain up to some tenths of an eV by relaxing.", "No charge more positive than +3 was calculated, though it may reach one, so a level may be missing. Only the nearest neighbours are listed, so longer bonds may be left out.", "The charges +2 and +1 are stable by 0.09 eV at most, which is within this method's error, so they may not all be stable. In such a compound of Bi and Cr, HSE06's gap may be too wide as well as too narrow, and the levels' depths err with it.", "The remaining notes are on the crystal's structure and ground state.", "Without spin–orbit coupling, a wide gap in r²SCAN of an oxide of Bi is typically within about 10% of the measured edge of absorption."], "on_the_method": {"known_error": "Only two deep acceptors' levels were checked, which were 0.06 and 0.13 eV deeper than measured."}}, "run_times": {"this_property": ["Our DFT code, r²SCAN single point (80 atoms, 8 k-points): 13 s on 16 vCPUs (AMD EPYC).", "Our DFT code, HSE06 single point with band energies (80 atoms, 4 k-points, bands at 3 k-points): 6.7 min on 32 vCPUs (AMD EPYC).", "Our DFT code, r²SCAN single point with band energies (80 atoms, 16 k-points, bands at 4 k-points): 65 s on 16 vCPUs (Intel Xeon).", "Our DFT code, r²SCAN DFPT Γ-point phonons, permittivity and Born charges with their ground state (80 atoms, 18 k-points, further k-points of its own for the field's response): 21 min on 16 vCPUs (AMD EPYC).", "pydefect, finite-size charge corrections, 22 runs: 2 to 5 s each on 4 vCPUs, summing to 59 s.", "Its runs, timed or not, include those on the perfect crystal, and the semilocal search for the defect's structures."]}}